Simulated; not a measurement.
{"film": "amorphous TiO₂", "guest": "Tl", "method": "Plane-wave PAW DFT in our DFT code, at Γ, in fixed periodic cells with one added atom of the guest. Many starts were proposed by a learned potential, and r²SCAN found every structure here, with a cutoff of 330 eV, coarse grids and a held total spin. Energies are single points at those structures, with a free spin and the program's search for lower electronic states, in r²SCAN, r²SCAN+rVV10 and PBEsol at 570 eV, and in HSE06 and DD-PBE0 at 510 eV. (The cutoffs are smooth, and the program's warnings quote their upper ends, 10% higher.) Another method may prefer another site, spin or path than r²SCAN's. DD-PBE0 is PBE0 with 1/ε∞ of exact exchange, here 0.18. A full shell with a wide gap was tested for a magnetic state only in r²SCAN. There is no spin–orbit coupling, and no thermal or zero-point term. A cell's highest filled and lowest empty Kohn–Sham levels are given where they lie at the guest, shifted for its images, which can put them outside the gap.", "cells": "The film is modelled by 6 periodic cells, with no surface, which were chosen from 8 for a low energy and a wide gap. First the learned potential PET-MAD-S 1.6 quenched them from the melt at a median rate of about 50 K/ps, with springs to keep hot anions from pairing. r²SCAN, in an earlier build of our DFT code, then aged each by keeping whichever of over 100 local disturbances lowered it, and r²SCAN+rVV10 relaxed it to zero stress. This record uses 3 of them.", "check_against_measurements": "We found no measured energy of solution or charge level to check these against. Ten ions' bonds in silica, two silicate glasses and As₂Se₃ were a mean of 3.7% from those in X-ray absorption, and mostly too long, which missed our mark of 3%. The measured ions have compensating charges nearby, which these lack, and six are in a glass of another composition.", "known_errors": "Cells scatter by a median 0.14 eV, and in 10 trials another seed's first search moved the stablest energy by a mean of 0.15 eV (each about 6% of a typical one), and at worst by 0.65 eV. In cells four times as large, 9 energies at charge +1 moved by a mean of 0.02 eV (about 1%), 16 at +2 by 0.10 eV (2%), and 10 at higher charges by 0.25 eV (5%), and at worst by 0.53 eV. About a tenth of charged sites have a potential that is centred away from the guest, and can be further off. VASP's r²SCAN, at the same structures, differed from 21 energies of solution by a mean of 0.04 eV (1.5%). A search twice as hard found a site over 0.1 eV lower for 16 of 81 charges, and ended that much higher for 3. Real films have rarer and deeper sites, and other defects, than a few small cells do, and their density may differ.", "film_alone": {"atoms_in_a_cell": {"O": 72, "Ti": 36}, "density_g_per_cm3": 3.83, "r²SCAN_permittivity_at_Γ_as_a_median_of_three_cells": {"static": 33.0, "optical": 5.44}, "gap_at_Γ_eV": {"r²SCAN": 3.01, "r²SCAN+rVV10": 3.01, "PBEsol": 2.63, "HSE06": 4.2, "DD-PBE0": 4.3}}, "definitions": "An energy of solution is that of moving one atom from its own crystal (hcp Tl, relaxed in each semilocal method on a dense mesh), or from the vacuum, to the lowest site found in a cell. Any electrons go to or from the middle of that method's gap. A real contact sets another Fermi level, and each eV higher adds the charge × 1 eV, so a negative energy needn't mean that the metal dissolves. A charge is the whole cell's, and needn't be the guest's oxidation state. Its images are corrected by Kumagai and Oba's scheme. Charges from 0 to +3 were tried. A learned potential relaxed over 100 starts in a cell, in its voids and its bonds, and at each charge r²SCAN relaxed the lowest few and some others. In cell 1 r²SCAN also started from low sites found there for Mo, Rh and Cs. In cell 2 r²SCAN also started from low sites found there for Ca, Sb and Na. In cell 3 r²SCAN also started from low sites found there for Pb, Cs and Sc. The guest replaces no atom, so a slow reaction with the film could end lower. A charge has values only if r²SCAN leaves no loose electron, hole or spin in the film in at least half of the cells, though the film's own bonds may take up or give a pair of electrons. A level under 0 or over the gap lies in a band. Two of the film's atoms count as bonded up to 0.33 Å over their covalent radii's sum, unless both are Si, Ge, B or P and they share two or more N, O or C neighbours. A bond is listed as broken or made only if their distance also changes by over 0.5 Å, and a metal's contacts with metals, Si or Ge aren't listed.", "stablest_charge_at_mid-gap": {"r²SCAN": "+1", "r²SCAN+rVV10": "+1", "PBEsol": "+1", "HSE06": "+1", "DD-PBE0": "+1"}, "its_mean_energy_of_solution_eV": {"from_its_crystal": {"r²SCAN": -1.31, "r²SCAN+rVV10": -1.55, "PBEsol": -1.18}, "from_the_free_atom": {"r²SCAN": -3.39, "r²SCAN+rVV10": -3.9, "PBEsol": -3.56, "HSE06": -3.16, "DD-PBE0": -3.05}}, "references'_moments_μB": {"the_free_atom": 1.0}, "mean_charge_levels_over_the_valence_edge_eV": {"r²SCAN": {"+3/+1": 1.36}, "r²SCAN+rVV10": {"+3/+1": 1.36}, "PBEsol": {"+3/+1": 1.14}, "HSE06": {"+3/+1": 2.06}, "DD-PBE0": {"+3/+1": 2.06}}, "methods_agree_on": {"the_stablest_charge": true, "the_sign_from_its_crystal": true, "the_sign_from_the_free_atom": true}, "by_charge": {"+1": {"mean_from_its_crystal_eV": {"r²SCAN": -1.31, "r²SCAN+rVV10": -1.55, "PBEsol": -1.18}, "mean_from_the_free_atom_eV": {"r²SCAN": -3.39, "r²SCAN+rVV10": -3.9, "PBEsol": -3.56, "HSE06": -3.16, "DD-PBE0": -3.05}, "r²SCAN_lowest_sites": {"cell 1": {"from_its_crystal_eV": -1.12, "charge_correction_in_that_eV": 0.05, "film's_bonds_changed": {"broken": {"Ti–O": 4}, "made": {"Ti–O": 5}}, "neighbours_Å": "O 2.51, O 2.62, O 2.67", "guest's_Bader_charge_e": 0.83, "cell's_moment_μB": 0, "highest_filled_level": {"over_the_film's_valence_edge_eV": 0.36, "share_on_the_guest": 0.38}, "atoms_within_3.6_Å_of_the_guest_xyz": "O -0.85 -0.37 -2.33; O 1.86 1.83 -0.24; O 0.46 -1.40 2.23; O 0.27 1.29 2.49; O -2.15 -0.82 1.94; O -0.58 2.90 0.73; O -2.99 0.99 0.19; O 2.78 -0.18 -1.61; O 2.86 -0.33 1.54; O 1.89 -2.72 0.12; Ti 2.09 -2.00 1.79; Ti -0.36 -0.27 3.39; Ti -0.70 -2.09 -2.71; O -1.69 2.56 -1.81; Ti 3.02 1.45 1.25"}, "cell 2": {"from_its_crystal_eV": -1.97, "charge_correction_in_that_eV": -0.02, "film's_bonds_changed": {"broken": {"Ti–O": 14}, "made": {"Ti–O": 13}}, "neighbours_Å": "none (the nearest is O at 2.71)", "guest's_Bader_charge_e": 0.85, "cell's_moment_μB": 0, "atoms_within_3.6_Å_of_the_guest_xyz": "O 1.61 2.19 0.05; O 2.44 -0.43 1.15; O -1.30 -0.46 -2.37; O 2.10 -1.19 -1.32; O -2.51 -1.48 -0.27; O -1.58 0.25 2.50; O -0.21 -2.86 -1.62; O 0.99 -1.32 2.97; O 1.76 1.36 2.58; Ti 2.97 1.43 0.97; O -1.99 2.41 -1.55; Ti -1.98 -2.19 -1.90"}, "cell 3": {"from_its_crystal_eV": -0.82, "charge_correction_in_that_eV": 0.02, "film's_bonds_changed": {"broken": {"Ti–O": 11}, "made": {"Ti–O": 12}}, "neighbours_Å": "O 2.44, O 2.54, O 2.58, O 2.61, O 2.63, O 2.70", "guest's_Bader_charge_e": 0.86, "cell's_moment_μB": 0, "highest_filled_level": {"over_the_film's_valence_edge_eV": 1.39, "share_on_the_guest": 0.4}, "atoms_within_3.6_Å_of_the_guest_xyz": "O 1.74 0.09 1.71; O -1.55 -0.51 1.94; O 1.40 1.92 -1.01; O -1.77 1.83 0.57; O 1.89 -1.64 -0.78; O -0.70 -1.39 -2.21; O -1.19 1.24 -2.47; O 0.36 -2.15 2.23; O -3.11 -0.40 -0.56; O 1.24 0.12 -2.95; Ti 1.18 -1.75 -2.50; O -1.28 -3.02 -0.35; Ti -2.08 1.20 2.31; Ti 0.50 2.00 -2.63; Ti -2.30 -0.16 -2.43"}}}, "+2": {"mean_from_its_crystal_eV": {"r²SCAN": -0.88, "r²SCAN+rVV10": -1.12, "PBEsol": -0.75}, "mean_from_the_free_atom_eV": {"r²SCAN": -2.96, "r²SCAN+rVV10": -3.47, "PBEsol": -3.13, "HSE06": -2.86, "DD-PBE0": -2.67}, "r²SCAN_lowest_sites": {"cell 1": {"from_its_crystal_eV": -0.6, "charge_correction_in_that_eV": 0.14, "film's_bonds_changed": {"broken": {"Ti–O": 4}, "made": {"Ti–O": 3}}, "neighbours_Å": "O 2.30, O 2.30, O 2.32, O 2.41", "guest's_Bader_charge_e": 1.28, "cell's_moment_μB": 1.0, "guest's_Hirshfeld_moment_μB": 0.4, "highest_filled_level": {"over_the_film's_valence_edge_eV": 1.16, "share_on_the_guest": 0.37}, "lowest_empty_level": {"over_the_film's_valence_edge_eV": 1.77, "share_on_the_guest": 0.37}, "atoms_within_3.6_Å_of_the_guest_xyz": "O -0.85 -0.74 -2.00; O 0.27 -1.24 1.92; O 1.82 1.42 0.23; O -0.66 2.11 0.96; O 2.58 -0.50 -1.49; O -2.99 0.58 0.55; O -1.79 2.16 -1.39; O -2.18 -1.09 2.35; O 0.52 0.99 3.24; Ti 0.79 3.21 0.92; Ti -1.77 0.79 -2.85; Ti -0.71 -2.49 -2.40; Ti -2.48 2.53 0.39; O 1.88 -2.96 0.65; O -0.14 1.70 -3.14; Ti -0.52 -0.65 3.50"}, "cell 2": {"from_its_crystal_eV": -1.09, "charge_correction_in_that_eV": -0.06, "film's_bonds_changed": {"broken": {"Ti–O": 14}, "made": {"Ti–O": 13}}, "neighbours_Å": "O 2.32, O 2.35, O 2.37, O 2.54", "guest's_Bader_charge_e": 1.26, "cell's_moment_μB": 1.0, "guest's_Hirshfeld_moment_μB": 0.41, "highest_filled_level": {"over_the_film's_valence_edge_eV": 1.03, "share_on_the_guest": 0.38}, "lowest_empty_level": {"over_the_film's_valence_edge_eV": 1.68, "share_on_the_guest": 0.39}, "atoms_within_3.6_Å_of_the_guest_xyz": "O 1.52 -1.76 0.03; O 0.97 1.57 1.46; O -1.89 -1.04 -0.97; O 1.62 0.87 -1.76; O 0.40 -1.50 -2.25; O -1.41 1.21 -2.16; O 0.25 2.77 -0.67; O -2.61 1.83 -0.18; O 1.82 -1.04 2.54; Ti -3.14 0.42 -1.30; Ti 2.35 0.80 2.41; Ti 2.26 -0.73 -2.59; Ti -1.27 -1.46 -2.95; O -0.79 -3.45 -0.27"}, "cell 3": {"from_its_crystal_eV": -0.95, "charge_correction_in_that_eV": 0.13, "film's_bonds_changed": {"broken": {"Ti–O": 11}, "made": {"Ti–O": 12}}, "neighbours_Å": "O 2.30, O 2.43, O 2.45, O 2.49, O 2.52, O 2.57", "guest's_Bader_charge_e": 1.31, "cell's_moment_μB": 1.0, "guest's_Hirshfeld_moment_μB": 0.39, "highest_filled_level": {"over_the_film's_valence_edge_eV": 1.35, "share_on_the_guest": 0.35}, "lowest_empty_level": {"over_the_film's_valence_edge_eV": 1.85, "share_on_the_guest": 0.36}, "atoms_within_3.6_Å_of_the_guest_xyz": "O 1.61 0.05 1.65; O 1.28 1.78 -1.03; O -1.55 -0.55 1.82; O 1.70 -1.66 -0.74; O -1.76 1.73 0.48; O -0.75 -1.39 -2.03; O -1.27 1.17 -2.42; O 0.29 -2.22 2.17; O 1.16 0.05 -2.99; Ti 1.08 -1.80 -2.51; O -3.21 -0.46 -0.56; Ti -2.15 1.15 2.25; Ti 0.39 1.93 -2.69; Ti -2.42 -0.22 -2.43; O -1.39 -3.14 -0.36"}}}, "+3": {"mean_from_its_crystal_eV": {"r²SCAN": -1.02, "r²SCAN+rVV10": -1.27, "PBEsol": -0.83}, "mean_from_the_free_atom_eV": {"r²SCAN": -3.1, "r²SCAN+rVV10": -3.62, "PBEsol": -3.21, "HSE06": -3.08, "DD-PBE0": -2.86}, "r²SCAN_lowest_sites": {"cell 1": {"from_its_crystal_eV": -0.84, "charge_correction_in_that_eV": 0.33, "film's_bonds_changed": {"broken": {"Ti–O": 4}, "made": {"Ti–O": 3}}, "neighbours_Å": "O 2.09, O 2.17, O 2.19, O 2.22", "guest's_Bader_charge_e": 1.71, "cell's_moment_μB": 0, "lowest_empty_level": {"over_the_film's_valence_edge_eV": 2.18, "share_on_the_guest": 0.31}, "atoms_within_3.6_Å_of_the_guest_xyz": "O -0.83 -0.82 -1.74; O 1.77 1.23 0.25; O 0.27 -1.20 1.81; O -0.68 1.88 0.96; O 2.52 -0.60 -1.53; O -1.80 2.05 -1.36; O -3.00 0.45 0.57; Ti 0.75 3.11 0.99; Ti -1.80 0.72 -2.83; O -2.19 -1.20 2.37; O 0.50 0.92 3.29; O -0.14 1.57 -3.08; Ti -2.51 2.42 0.41; Ti -0.72 -2.57 -2.32; O 0.58 3.36 -0.95; Ti -0.55 -0.72 3.47; Ti 3.04 0.92 1.68"}, "cell 2": {"from_its_crystal_eV": -0.91, "charge_correction_in_that_eV": 0.39, "film's_bonds_changed": "none", "neighbours_Å": "O 2.06, O 2.12, O 2.30, O 2.31, O 2.38, O 2.67", "guest's_Bader_charge_e": 1.69, "cell's_moment_μB": 0, "atoms_within_3.6_Å_of_the_guest_xyz": "O -0.25 -0.66 -1.94; O 0.58 0.85 1.85; O -1.62 -0.75 1.46; O 1.35 -1.88 0.08; O 0.03 2.34 -0.45; O 2.08 0.42 -1.63; O 2.99 0.13 0.64; O -1.18 -2.76 -0.68; Ti -0.01 2.87 1.29; O -1.78 1.39 -2.30; O -1.73 2.04 1.80; Ti 3.01 -1.21 -0.71; Ti -1.51 0.43 2.93; Ti 1.30 -0.51 -3.07; Ti 2.43 0.50 2.41; Ti -0.30 2.53 -2.35; Ti 0.52 -3.47 0.14; Ti -2.28 -2.50 0.96; Ti -1.30 -2.22 -2.45"}, "cell 3": {"from_its_crystal_eV": -1.3, "charge_correction_in_that_eV": 0.27, "film's_bonds_changed": {"broken": {"Ti–O": 11}, "made": {"Ti–O": 12}}, "neighbours_Å": "O 2.18, O 2.23, O 2.31, O 2.33, O 2.43, O 2.44", "guest's_Bader_charge_e": 1.71, "cell's_moment_μB": 0, "lowest_empty_level": {"over_the_film's_valence_edge_eV": 2.26, "share_on_the_guest": 0.26}, "atoms_within_3.6_Å_of_the_guest_xyz": "O 1.49 0.05 1.59; O -0.75 -1.21 -1.72; O 1.19 1.69 -1.04; O -1.50 -0.54 1.70; O -1.71 1.67 0.41; O 1.66 -1.64 -0.70; O -1.37 1.21 -2.48; O 0.26 -2.25 2.14; Ti 1.02 -1.76 -2.47; O 1.08 0.05 -3.02; Ti -2.17 1.15 2.19; Ti 0.30 1.91 -2.72; O -3.30 -0.46 -0.56; Ti -2.50 -0.19 -2.41; O -1.48 -3.24 -0.36"}}}}, "charges_with_no_value": {"0": "In r²SCAN an electron lies in the film, away from the guest, in most or all of the cells."}, "doubts": ["Some of these results are doubtful; see the notes after them."], "notes_on_the_results": {"doubts": ["At charge +1 in cell 2, the film ends 0.10 eV lower in r²SCAN once the guest is taken out again, and that gain isn't counted.", "At charge +2 in cell 2, the film ends 0.10 eV lower in r²SCAN once the guest is taken out again, and that gain isn't counted."]}, "run_times": ["the guest's starting places, by geometry alone, 3 runs: 7 to 8 s each on 4 vCPUs (AMD EPYC 9755).", "relaxations with a learned potential, and not DFT, 24 runs (109 atoms): 4 to 21 s each on one shared H100.", "relaxations at each charge, in r²SCAN at the searches' cutoff, in our DFT code, 3 runs (109 atoms): 60 to 76 s each on one H100.", "relaxations at each charge, in r²SCAN at the searches' cutoff, in our DFT code, 11 runs (109 atoms): 167 to 839 s each on 4 vCPUs (AMD EPYC 9755).", "single points in r²SCAN, then r²SCAN+rVV10, then PBEsol, with the search for lower states, in our DFT code, 12 runs (108 to 109 atoms): 77 to 337 s each on 8 vCPUs (AMD EPYC, AMD EPYC 9755, AMD EPYC 9845).", "single points in HSE06, then DD-PBE0, with the search for lower states, in our DFT code, 3 runs (108 atoms): 14 to 15 s each on one H200.", "relaxations of the film with the guest taken out, in r²SCAN at the searches' cutoff, in our DFT code, 9 runs (108 atoms): 111 to 307 s each on 4 vCPUs (AMD EPYC 9755).", "single points in r²SCAN, with the search for lower states, in our DFT code, 9 runs (108 atoms): 89 to 351 s each on 8 vCPUs (AMD EPYC 9755).", "single points in HSE06, then DD-PBE0, with the search for lower states, in our DFT code, 9 runs (109 atoms): 16 to 45 s each on one H100.", "the free atom in r²SCAN, in our DFT code (1 atoms): 1,729 s on 8 vCPUs (Intel Xeon).", "the free atom in r²SCAN+rVV10, in our DFT code (1 atoms): 663 s on 8 vCPUs (AMD EPYC).", "the free atom in PBEsol, in our DFT code (1 atoms): 1,357 s on 8 vCPUs (Intel Xeon).", "the free atom in HSE06, in our DFT code (1 atoms): 475 s on 8 vCPUs (Intel Xeon).", "the free atom in DD-PBE0, in our DFT code (1 atoms): 458 s on 8 vCPUs (AMD EPYC 9755).", "the guest's own crystal, relaxed in r²SCAN, in our DFT code (2 atoms): 27 s on 8 vCPUs (AMD EPYC).", "the guest's own crystal, relaxed in r²SCAN+rVV10, in our DFT code (2 atoms): 35 s on 8 vCPUs (Intel Xeon).", "the guest's own crystal, relaxed in PBEsol, in our DFT code (2 atoms): 21 s on 8 vCPUs (Intel Xeon)."]}